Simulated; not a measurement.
{"property": "core-level binding energies and their shifts (XPS)", "surface": "hydroxylated anatase TiO₂(001), with 4.7 terminal OH per nm²", "species": "SiMe2(NMe2)2 (bis(dimethylamino)dimethylsilane), adsorbed whole. 1 of its N is bonded to 1 Ti of the surface.", "structure_from": "r²SCAN+rVV10 in our DFT code relaxed it, after a search with a learned potential. It's the lowest structure found in which the adsorbate stays whole, but the search also met a lower product of a reaction. In that functional it lies at -0.97 eV from the clean slab and the free adsorbate.", "series": ["Core levels after adsorption of SiMe2(NMe2)2 on hydroxylated crystalline oxides, changing the oxide"], "slab": "The slab was cut from the bulk crystal, with 4 trilayers, of which the lowest 2 are held. Split water has opened every third row of its Ti–O–Ti bridges, at places that were sought with the learned potential PET-MAD and ranked in r²SCAN+rVV10. Its back has the same ending, which is held too. Here its cell has 30 H, 78 O, 36 Ti, Si, 6 C and 2 N in all, on 1.28 nm², which makes 0.78 of the added species per nm². The spacing of the opened rows is this cell's, and the slab leaves out the real clean face's reconstruction. One OH in six gives no hydrogen bond.", "definition": "A binding energy is the energy that takes one electron out of that atom's core shell, with the other electrons relaxed and the nuclei held, as in the main line of an X-ray photoelectron spectrum (XPS). It counts from the clean face's vacuum level, with the substrate's own lines held where they are on the clean face, as spectra are aligned in practice. A measured spectrum counts from the sample's Fermi level, and so lies several eV lower, so it's the distances between the lines here, the substrate's included, that compare with one. A shift is this line less the other, so that a positive one is a higher binding energy. Its initial-state part is the change in the depth of the shell's Kohn–Sham level without a hole, and its final-state part is the rest, which is negative where the hole is better screened. Satellites, multiplets and vibrations are left out.", "method": "Plane-wave PAW DFT in VASP 6.6.1, in r²SCAN, HSE06 and PBEsol, all on that one structure, with a cutoff of 450 eV, real-space projectors, Gaussian smearing of 0.05 eV, a shifted 2×2 mesh, and the Coulomb kernel cut off across the vacuum. The PAW files are H, O, Ti_sv, Si_GW, C and N_GW. Each energy is the difference of two self-consistent total energies, with and without the hole (ΔSCF). The hole is spherical and has no spin, and the rest of the core is frozen. The runs have no spin. The electron leaves the slab. Our own classical correction turns the thin slab, with a hole in every cell, into a thick solid with one hole. It treats the hole as a charge in a layered dielectric (after Komsa and Pasquarello, Phys. Rev. Lett. 110, 095505, 2013), whose permittivity is the slab's own answer to a field in r²SCAN. With a hole the bands' fillings are held, with few or no empty bands, so VASP's warnings of too few bands and of their order are expected. The energy is minimised until a step gains under 3 meV, or for at most 16 steps (twice, if those still gain over 30), in PBEsol from the ground state's orbitals, and then in each other functional from the last one's. That aims at the state which grows out of the ground state, though where the hole pulls an empty level down, electrons can drift into it. HSE06 took one point of that mesh, plus r²SCAN's change from there to the whole mesh. Charges are Bader's, from critic2, and count the hole's own. They're only a rough guide to a shift, since a hole makes its atom's basin swell, and the border between two atoms of one element moves easily. So a species' gain of Bader electrons overstates what the hole draws from the slab, most of all where its atom is bonded to the surface. A bond here is a distance within about 0.4 Å of the sum of two covalent radii.", "scale": "The calculation gives only differences, so each functional is made to match one measured line of each element, which no shift depends on: Si 2p3/2 at 107.1 eV in SiH4 gas (our estimate from the 107.3 eV that Ozaki et al., 2016 give for Si 2p, which we take for the doublet's centre); N 1s at 405.52 eV in NH3 gas (as given by Jana and Herbert, 2023); C 1s at 290.84 eV in CH4 gas (as given by Wang and Chong, 2025); Ti 2p3/2 at 453.8 eV from the Fermi level in titanium (as given by the X-Ray Data Booklet), with HSE06 made to match r²SCAN on TiCl4 gas instead; O 1s at 539.9 eV in H2O gas (as given by Ozaki et al., 2016). ", "known_errors": "Our lab check was on OH, water and small molecules on oxides, half of them on TiO₂. r²SCAN missed 14 measured shifts between two lines of one element in one sample by 0.30 eV on average, or 11% of their mean size (HSE06 by 0.31 eV and PBEsol by 0.29 eV), and by 1.1 at most, and had the right sign in 14 of the 14 of 0.2 eV or more. It missed 4 distances between lines of unlike elements by 0.34 eV on average, or 0.16% (HSE06 by 0.26 eV and PBEsol by 0.53 eV), and by 0.5 at most. That met our own marks. It had no case like this one, with such a species on this sort of substrate, so these values' errors may be larger. A transition metal's own line in a compound is less sure: r²SCAN missed 6 measured shifts of Ti, Cr, Fe and Co between gases by 0.45 eV on average, or 18% (HSE06 by 0.30 eV). The scale of Ti is set in a metallic crystal, and carries over to other materials less well. On such scales r²SCAN's binding energies of gases were off from measurements by -0.1 to +0.1 eV for Sn, -1.2 to -0.3 eV for Ti, -1.1 to -0.3 eV for Cr, +0.3 to +0.4 eV for Fe and +0.2 to +0.9 eV for Co (at most 0.3%), and no other element was tested. A distance between such a line and another element's has that error too, and shifts between like compounds should be surer. On the molecules by which we chose the PAW files, r²SCAN's shifts differed on average from those of all-electron PySCF, whose whole core relaxes, by 0.18 eV for Si (7%; 6 molecules; 0.11 eV in the final-state part alone), 0.04 eV for N (1%; 8 molecules; 0.02 eV in the final-state part alone), 0.05 eV for C (1%; 10 molecules; 0.03 eV in the final-state part alone), 0.09 eV for Ti (3%; 3 molecules; 0.10 eV in the final-state part alone) and 0.03 eV for O (2%; 8 molecules; 0.05 eV in the final-state part alone). In tests on a few insulators and semiconductors, a line moved by 0.03 eV on average and 0.16 at most with the holes twice as far apart, at the same coverage (21 holes, in PBEsol); by 0.03 eV on average and 0.10 at most with a thicker slab (9 holes, in PBEsol); by 0.01 eV on average and 0.08 at most with a finer k-mesh (15 holes, in PBEsol); by 0.03 eV on average and 0.13 at most with a cutoff of 600 eV and exact projectors (9 holes, in r²SCAN). Between our thin slabs of one compound, the distance of the substrate's own lines from each other varies by up to about 0.4 eV (0.7 in SrTiO₃). No shift of a surface species from a free molecule was checked against measurements, and such a one also has the error of the face's vacuum level. The lines are for this coverage, and include the field of the species in the other cells. In three PBEsol tests outside metals, a quarter of the coverage moved a line by 0.14 to 0.37 eV, or 14 to 27% of the species' change to the vacuum level. A line also depends on its structure: bonds 0.02 Å shorter moved one molecule's Hf 4f by 0.22 eV.", "substrate": {"about": "Its own lines are of a hole on one atom near the clean slab's middle, which is only 5 Å under its outermost atoms, moved by their initial-state shifts to the mean of that element's atoms there.", "binding_energy_eV": {"Ti 2p3/2": {"r²SCAN": 463.5, "HSE06": 463.84, "PBEsol": 463.03}, "O 1s": {"r²SCAN": 535.65, "HSE06": 535.76, "PBEsol": 535.69}}, "standard_deviation_of_those_atoms'_levels_in_r²SCAN_eV": {"Ti": 0.06, "O": 0.12}, "electronic_permittivity_in_the_slab's_middle_in_r²SCAN": 5.7, "change_of_the_vacuum_level_from_the_clean_face's_in_r²SCAN_eV": -0.79}, "lines": [{"line": "Si 2p3/2", "atom": "Si1", "which_is": "Si in SiMe2(NMe2)2, bonded to 2 N and 2 C", "atoms_like_it_with_itself": 1, "bond_lengths_ang": {"N": [1.72, 1.83], "C": [1.85, 1.86]}, "height_over_the_clean_face's_outermost_heavy_atom_ang": 2.0, "binding_energy_eV": {"r²SCAN": 106.13, "HSE06": 106.19, "PBEsol": 106.04}, "shifts": [{"from": "free SiMe2(NMe2)2's Si bonded to 2 N and 2 C", "eV": {"r²SCAN": 0.19, "HSE06": 0.22, "PBEsol": 0.13}, "initial-state_part_in_r²SCAN_eV": 1.27, "final-state_part_in_r²SCAN_eV": -1.08}], "in_r²SCAN": {"bader_charge_without_and_with_the_hole_e": [2.91, 2.35], "species'_gain_of_bader_electrons_with_the_hole": 0.12, "correction_for_the_hole's_images_already_included_eV": 3.01}}, {"line": "N 1s", "atom": "N2", "which_is": "N in SiMe2(NMe2)2, bonded to 2 C and Si, and to Ti of the surface", "atoms_like_it_with_itself": 1, "bond_lengths_ang": {"C": [1.49, 1.49], "Si": [1.83], "surface Ti": [2.39]}, "height_over_the_clean_face's_outermost_heavy_atom_ang": 0.8, "binding_energy_eV": {"r²SCAN": 404.03, "HSE06": 404.14, "PBEsol": 404.11}, "shifts": [{"from": "free SiMe2(NMe2)2's N bonded to 2 C and Si", "eV": {"r²SCAN": 0.38, "HSE06": 0.46, "PBEsol": 0.3}, "initial-state_part_in_r²SCAN_eV": 2.06, "final-state_part_in_r²SCAN_eV": -1.68}], "in_r²SCAN": {"bader_charge_without_and_with_the_hole_e": [-1.45, -1.31], "species'_gain_of_bader_electrons_with_the_hole": 0.2, "correction_for_the_hole's_images_already_included_eV": 2.84}}, {"line": "C 1s", "atom": "C3", "which_is": "C in SiMe2(NMe2)2, bonded to 3 H and N", "atoms_like_it_with_itself": 4, "bond_lengths_ang": {"H": [1.09, 1.09, 1.1], "N": [1.49]}, "height_over_the_clean_face's_outermost_heavy_atom_ang": 1.2, "binding_energy_eV": {"r²SCAN": 290.51, "HSE06": 290.57, "PBEsol": 290.43}, "shifts": [{"from": "free SiMe2(NMe2)2's C bonded to 3 H and N", "eV": {"r²SCAN": -0.52, "HSE06": -0.48, "PBEsol": -0.59}, "initial-state_part_in_r²SCAN_eV": 0.87, "final-state_part_in_r²SCAN_eV": -1.39}], "in_r²SCAN": {"bader_charge_without_and_with_the_hole_e": [0.33, -0.81], "species'_gain_of_bader_electrons_with_the_hole": 0.14, "range_of_the_like_atoms'_initial-state_shifts_from_this_one_eV": [-0.02, 0.19], "correction_for_the_hole's_images_already_included_eV": 2.84}}, {"line": "N 1s", "atom": "N4", "which_is": "N in SiMe2(NMe2)2, bonded to 2 C and Si", "atoms_like_it_with_itself": 1, "bond_lengths_ang": {"C": [1.45, 1.45], "Si": [1.72]}, "height_over_the_clean_face's_outermost_heavy_atom_ang": 3.6, "binding_energy_eV": {"r²SCAN": 403.92, "HSE06": 403.94, "PBEsol": 404.03}, "shifts": [{"from": "free SiMe2(NMe2)2's N bonded to 2 C and Si", "eV": {"r²SCAN": 0.26, "HSE06": 0.26, "PBEsol": 0.21}, "initial-state_part_in_r²SCAN_eV": 1.19, "final-state_part_in_r²SCAN_eV": -0.93}], "in_r²SCAN": {"bader_charge_without_and_with_the_hole_e": [-1.57, -1.34], "species'_gain_of_bader_electrons_with_the_hole": 0.12, "correction_for_the_hole's_images_already_included_eV": 3.22}}, {"line": "C 1s", "atom": "C5", "which_is": "C in SiMe2(NMe2)2, bonded to 3 H and Si", "atoms_like_it_with_itself": 2, "bond_lengths_ang": {"H": [1.09, 1.09, 1.09], "Si": [1.85]}, "height_over_the_clean_face's_outermost_heavy_atom_ang": 1.6, "binding_energy_eV": {"r²SCAN": 289.2, "HSE06": 289.25, "PBEsol": 289.21}, "shifts": [{"from": "free SiMe2(NMe2)2's C bonded to 3 H and Si", "eV": {"r²SCAN": -0.38, "HSE06": -0.35, "PBEsol": -0.43}, "initial-state_part_in_r²SCAN_eV": 0.74, "final-state_part_in_r²SCAN_eV": -1.12}], "in_r²SCAN": {"bader_charge_without_and_with_the_hole_e": [-0.74, -1.44], "species'_gain_of_bader_electrons_with_the_hole": 0.09, "range_of_the_like_atoms'_initial-state_shifts_from_this_one_eV": [0.0, 0.21], "correction_for_the_hole's_images_already_included_eV": 2.94}}, {"line": "Ti 2p3/2", "atom": "Ti6", "which_is": "surface Ti bonded to 5 O, and to N of the species", "atoms_like_it_with_itself": 1, "bond_lengths_ang": {"O": [1.82, 1.87, 1.89, 1.99, 2.05], "species N": [2.39]}, "height_over_the_clean_face's_outermost_heavy_atom_ang": -1.5, "doubt": "Its energy was slow to settle, probably as electrons drifted into a level that the hole pulls down. So every functional's value may include some or all of that transfer, and a measured line may be split, or lie higher. ", "binding_energy_eV": {"r²SCAN": 463.19, "HSE06": 463.59, "PBEsol": 462.89}, "shifts": [{"from": "the substrate's own line", "eV": {"r²SCAN": -0.31, "HSE06": -0.25, "PBEsol": -0.14}, "initial-state_part_in_r²SCAN_eV": -0.19, "final-state_part_in_r²SCAN_eV": -0.12}], "in_r²SCAN": {"bader_charge_without_and_with_the_hole_e": [2.31, 2.07], "correction_for_the_hole's_images_already_included_eV": 2.78}}], "agreement_of_the_functionals": {"shifts_whose_sign_they_agree_on": 6, "shifts_whose_sign_they_disagree_on": 0, "their_mean_span": "0.11 eV, or 32% of the shifts' mean size"}, "clean_face's_top_atoms'_binding_energies_in_r²SCAN_eV": ["Ti bonded to 5 O, 1.7 Å deep: 463.21"], "structure": {"about": "In Å, with z along the outward normal. The atoms with lines are numbered, and the rest of the species and the slab's nearest atoms follow.", "cell_ang": [[11.325, 0.0, 0.0], [0.0, 11.325, 0.0], [0.0, 0.0, 27.0]], "atoms": ["Si1 0.00 0.00 0.00", "N2 1.43 0.05 -1.14", "C3 2.30 -1.11 -0.81", "N4 0.54 -0.04 1.63", "C5 -0.97 -1.54 -0.35", "Ti6 0.92 0.00 -3.47", "H -1.76 -1.65 0.40", "H -1.44 -1.49 -1.33", "H -0.37 -2.45 -0.34", "C -0.98 1.55 -0.29", "H -1.21 1.67 -1.35", "H -0.46 2.45 0.03", "H -1.92 1.50 0.25", "C 2.22 1.27 -0.81", "H 2.67 -1.03 0.21", "H 1.75 -2.05 -0.91", "H 3.15 -1.15 -1.49", "H 2.59 1.21 0.22", "H 1.61 2.17 -0.92", "H 3.08 1.35 -1.47", "C 0.83 -1.27 2.34", "C 0.90 1.13 2.41", "H 0.54 -2.14 1.75", "H 0.27 -1.30 3.29", "H 1.89 -1.36 2.59", "H 0.68 2.05 1.86", "H 1.97 1.14 2.65", "H 0.35 1.16 3.35", "O 0.72 -1.76 -3.05", "O 0.75 1.82 -3.14", "O 2.76 0.00 -3.96", "O -0.99 0.02 -4.01", "O 0.90 0.00 -5.52", "O 4.66 1.70 -2.95", "O 4.75 -1.64 -2.98", "O -2.93 -1.66 -3.00", "O -2.88 1.69 -2.99", "H -0.22 4.40 -1.58", "O 1.21 -4.39 -2.08", "O 0.66 4.44 -1.97", "Ti 4.68 0.03 -3.72", "H 3.30 -4.43 -1.93", "Ti 0.86 3.49 -3.58", "Ti 2.71 0.02 -5.98", "Ti -0.94 0.01 -5.97", "Ti 0.87 -3.44 -3.56", "Ti -2.86 0.00 -3.75", "Ti -2.91 -3.39 -3.49", "O -2.86 -4.33 -1.99", "Ti -2.91 3.36 -3.59", "Ti 4.65 3.40 -3.52", "O -1.07 3.77 -3.98"]}, "run_times": ["the ground state of a slab in VASP, in PBEsol and then r²SCAN, with its answer to a field (153 atoms): 2,203 s on 16 vCPUs (AMD EPYC).", "the ground state of a slab in VASP, in PBEsol and then r²SCAN and then HSE06 (153 atoms): 5,409 s on 16 vCPUs (AMD EPYC).", "a core hole of a slab in VASP, in PBEsol and then r²SCAN, 6 runs (153 atoms): 813 to 1,074 s each on 16 vCPUs (AMD EPYC).", "a core hole of a slab in VASP, in PBEsol and then r²SCAN and then HSE06, 6 runs (153 atoms): 2,551 to 3,807 s each on 16 vCPUs (AMD EPYC, Intel Xeon)."]}